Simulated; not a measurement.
{"formula": "Ag3SnP7", "space_group": "P2_1/m", "property": "band gap", "method": {"name": "HSE06, without phonons or spin–orbit coupling, but for the values that name the coupling", "program": "dft", "known_error": "In our tests on 80 compounds of Cu or Ag, HSE06 missed the measured gap by 0.35 eV on average, and was usually too narrow."}, "notes": ["HSE06's band edges were sought on its k-mesh, at points where the ground state's bands lie at or near their edges, and where its own levels pointed to a narrower gap. So a place that symmetry doesn't fix is usually taken from those bands, and is only rough.", "The change that spin–orbit coupling makes to the gap is from HSE06 made self-consistent with it.", "Coordinates of k are in the reciprocal axes of the conventional cell."], "values": {"band_gap_eV": 1.09, "gap_type": "indirect", "valence_top_at": "near k = (0.53, 0, −0.38)", "conduction_bottom_at": "near k = (0.2, 0, 0.42)", "least_direct_gap_eV": 1.23, "least_direct_gap_at": "near k = (0.29, 0, 0.38)", "band_gap_with_spin_orbit_eV": 1.09, "least_direct_gap_with_spin_orbit_eV": 1.22}, "structure": {"cell": {"a": 6.387, "b": 11.139, "c": 6.539, "beta": 108.28}, "sites": [["Ag", "2e", 0.0745, 0.25, 0.3252], ["Ag", "4f", 0.3084, 0.6033, 0.684], ["Sn", "2e", 0.6922, 0.25, 0.9569], ["P", "2e", 0.2695, 0.25, 0.7257], ["P", "4f", 0.1664, 0.081, 0.8412], ["P", "4f", 0.1958, 0.5901, 0.2833], ["P", "4f", 0.2788, 0.0888, 0.195]], "relaxed_in": "r²SCAN", "starting_structure": "a measured one from the Crystallography Open Database"}, "ground_state": {"method": "r²SCAN", "program": "dft", "energy_above_hull_meV_per_atom": 0, "band_gap_eV": 0.71, "band_gap_with_spin_orbit_eV": 0.71, "magnetic_order": "none"}, "notes_on_the_results": {"notes": ["At their nearest, the two edges' k-points lie 0.27 Å⁻¹ apart."]}, "run_times": {"this_property": ["HSE06 single point with band energies (22 atoms, 40 k-points, bands at 5 k-points): 37 s on 32 vCPUs (AMD EPYC).", "HSE06 single point with band energies (22 atoms, 12 k-points, bands at 3 k-points): 20 s on 16 vCPUs (AMD EPYC).", "HSE06+SOC single point with band energies (22 atoms, 12 k-points, bands at 3 k-points): 2.1 min on 32 vCPUs (AMD EPYC).", "Together these used 91 vCPU-minutes."]}}